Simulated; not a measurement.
{"formula": "SnP2S6", "space_group": "R3", "property": "Seebeck coefficient against doping and temperature", "of": {"carriers": "electrons"}, "method": {"name": "Boltzmann equation at a constant relaxation time, on HSE06's bands with spin–orbit coupling, as our own script fitted them to its levels and r²SCAN's", "program": "The DFT code and BoltzTraP2 26.3.1", "known_error": "In our only tests with gaps over 1 eV in r²SCAN, on three oxides and TiCoSb, whose gaps reach 2.2 eV, it fell short of all 14 measured coefficients, typically by a third."}, "notes": ["BoltzTraP2 interpolated the bands from 319 k-points that symmetry leaves distinct, and misses further points near the edges by about 1 meV.", "Each mass is that of one parabolic band with as many electrons and the same conductivity or Seebeck coefficient.", "The values without an axis are for grains of all orientations side by side.", "While one sign of carrier conducts, the coefficient depends on how the relaxation time changes with energy, and not on its length. The second set of values has scattering in proportion to the density of states, which in doped crystals missed measurements by more, nearly always falling short, and sometimes had the wrong sign.", "Doping only moves the Fermi level in the static crystal's bands, which is crude at 10²¹ per cm³. Phonon drag and polarons are left out, and whether the crystal can be so doped or so heated isn't calculated.", "The remaining notes are on the crystal's structure and ground state.", "The gap in r²SCAN+rVV10 is typically 20 to 30% too narrow, by our tests."], "structure": {"cell": {"a": 6.017, "c": 19.484}, "sites": [["Sn", "3a", 0, 0, 0], ["P", "3a", 0, 0, 0.2757], ["P", "3a", 0, 0, 0.3896], ["S", "9b", 0.0122, 0.3393, 0.0845], ["S", "9b", 0.0132, 0.676, 0.9148]], "relaxed_in": "r²SCAN+rVV10", "starting_structure": "a calculated one from the Materials Project"}, "values": {"net_doping_per_cm3": [1e+18, 1e+19, 1e+20, 1e+21], "seebeck_coefficient_microvolt_per_K": {"300 K": [-402, -214, -102, -71], "600 K": [-568, -375, -217, -107], "900 K": [-671, -474, -288, -128]}, "seebeck_coefficient_with_scattering_by_density_of_states_microvolt_per_K": {"300 K": [-342, -157, -14, 20], "600 K": [-454, -259, -83, 34], "900 K": [-541, -344, -154, 3]}, "seebeck_coefficient_by_axis_microvolt_per_K": {"a": {"300 K": [-402, -214, -106, -73], "600 K": [-572, -379, -222, -107], "900 K": [-674, -477, -290, -127]}, "c": {"300 K": [-405, -216, -88, -60], "600 K": [-552, -358, -196, -106], "900 K": [-659, -462, -277, -133]}}, "conductivity_over_relaxation_time_1e18_per_ohm_m_s": {"300 K": [0.057, 0.55, 4.3, 22], "600 K": [0.037, 0.36, 3.0, 18], "900 K": [0.023, 0.22, 2.1, 14]}, "conductivity_over_relaxation_time_by_axis_1e18_per_ohm_m_s": {"a": {"300 K": [0.069, 0.67, 5.1, 29], "600 K": [0.045, 0.44, 3.7, 23], "900 K": [0.028, 0.28, 2.6, 18]}, "c": {"300 K": [0.033, 0.32, 2.5, 8.6], "600 K": [0.02, 0.2, 1.6, 7.9], "900 K": [0.012, 0.11, 1.0, 6.7]}}, "fermi_level_above_the_conduction_band_bottom_eV": {"300 K": [-0.05, 0.01, 0.13, 0.25], "600 K": [-0.19, -0.07, 0.06, 0.23], "900 K": [-0.39, -0.21, -0.02, 0.19]}, "conductivity_mass_in_electron_masses": {"300 K": [0.5, 0.51, 0.66, 1.3], "600 K": [0.77, 0.78, 0.93, 1.6], "900 K": [1.2, 1.3, 1.4, 2.0]}, "seebeck_mass_in_electron_masses": {"300 K": [0.49, 0.5, 0.8, 2.4], "600 K": [0.89, 0.92, 1.2, 2.0], "900 K": [1.3, 1.3, 1.4, 1.6]}, "highest_power_factor_over_relaxation_time_1e10_W_per_m_K2_s": {"300 K": 13, "600 K": 23, "900 K": 26}, "doping_at_that_power_factor_per_cm3": {"300 K": 6e+20, "600 K": 6e+20, "900 K": 6e+20}, "seebeck_coefficient_at_that_power_factor_microvolt_per_K": {"300 K": -91, "600 K": -134, "900 K": -168}, "with_a_coefficient_of_at_least_100_microvolt_per_K": {"highest_power_factor_over_relaxation_time_1e10_W_per_m_K2_s": {"300 K": 12}, "doping_at_that_power_factor_per_cm3": {"300 K": 4e+20}, "seebeck_coefficient_at_that_power_factor_microvolt_per_K": {"300 K": -101}}, "gap_of_these_bands_eV": 2.16}, "ground_state": {"method": "r²SCAN+rVV10", "program": "dft", "energy_above_hull_meV_per_atom": 0, "magnetic_order": "none"}, "notes_on_the_results": {"notes": ["The bands are r²SCAN's, corrected by a fit to HSE06's own levels at 53 k-points. Near the edges the fit misses a point that is left out of it by about 2 meV, on average.", "The bands have a gap of 2.16 eV, against a gap of 1.58 eV in r²SCAN with spin–orbit coupling.", "Within 0.3 eV of their bottom, the conduction bands have minima at Γ (one valley) and at a point near k = (0.64, −0.35, 0.03) (2 valleys, 0.19 eV higher). Here k is in the reciprocal axes of the conventional cell. Valleys with a barrier of under 15 meV between them count as one.", "The highest power factor is sought among the dopings of 10¹⁷ to 10²¹ per cm³ that give the coefficient the carriers' own sign, and leave the Fermi level within 0.5 eV of the gap. At 300 K its coefficient is under 100 μV/K in size, so the carriers' own conduction of heat would leave a poor thermoelectric."]}, "run_times": {"this_property": ["r²SCAN single point, 2 runs (9 atoms): 7 s (4×4×4 k-mesh) and 12 s (200 k-points) on 4 vCPUs (AMD EPYC).", "r²SCAN single point with band energies, 3 runs (9 atoms, 4×4×4 k-mesh): from 12 s (bands at 47 k-points) to 16 s (bands at 64 k-points) on 4 vCPUs (AMD EPYC), summing to 42 s.", "r²SCAN+SOC single point with band energies, 5 runs (9 atoms, 4×4×4 k-mesh): from 5 s (bands at 5 k-points) to 42 s (bands at 149 k-points) on 16 vCPUs, summing to 2.1 min.", "Gaussian-process model of a hybrid's correction to the bands, 3 runs: 3 to 6 s each on 4 vCPUs (Intel Xeon), summing to 13 s.", "HSE06+SOC single point with band energies, 2 runs (9 atoms, 25 k-points, light settings): 2.4 min (bands at 20 k-points) and 3.8 min (bands at 28 k-points) on 16 vCPUs (AMD EPYC).", "BoltzTraP2, band interpolation and Boltzmann transport (9 atoms, 12 bands, 319 irreducible k-points): 6 s on 4 vCPUs (Intel Xeon).", "BoltzTraP2, band interpolation and search for valleys (9 atoms, 12 bands, 319 irreducible k-points): 5 s on 4 vCPUs (Intel Xeon).", "Together these used 2.3 vCPU-hours."]}}